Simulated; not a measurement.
{"formula": "RbAgPtCl6", "space_group": "P312", "property": "refractive index and optical absorption", "method": {"name": "r²SCAN+rVV10 by independent particles, moved to HSE06's gap, without excitons, local fields, phonons or spin–orbit coupling", "program": "dft", "known_error": "In our tests on 54 crystals with direct gaps over 1.2 eV, it missed the refractive index measured below the gap by 3% on average, while Abbe numbers were about a quarter too high, and absorption near the edge was often only half the measured."}, "notes": ["If p, d or f levels of Pt form a band edge, spin–orbit coupling mixes them, which can brighten a weak or forbidden transition, though not one that parity forbids.", "If this gap lies between the filled and the empty d levels of Pt, excitations within that shell can absorb light far below it.", "The onsets share the error of HSE06's gap. We have no test on such crystals, and in our tests on nine compounds of Pd, Pt or Ir without moments, none an oxide, fluoride or chloride, HSE06 missed the measured gap by 0.3 eV on average, either way.", "The remaining notes are on the crystal's structure and ground state.", "r²SCAN+rVV10 puts Cu's and Ag's filled d levels too high, so such a compound's gap is typically 1 to 2 eV too narrow, and can close."], "structure": {"cell": {"a": 6.709, "c": 6.82}, "sites": [["Rb", "1a", 0, 0, 0], ["Ag", "1d", "1/3", "2/3", 0.5], ["Pt", "1f", "2/3", "1/3", 0.5], ["Cl", "6l", 0.3892, 0.0446, 0.6976]], "relaxed_in": "r²SCAN+rVV10", "starting_structure": "a calculated one from the Alexandria database"}, "values": {"refractive_index_at_long_wavelengths": 1.87, "electronic_permittivity": 3.48, "refractive_index_at_589_nm": 1.95, "refractive_index_at_589_nm_by_polarisation": {"across c": 1.98, "along c": 1.88}, "birefringence_at_long_wavelengths": 0.062, "birefringence_at_589_nm": 0.102, "abbe_number": null, "onset_of_direct_absorption_at_1_per_μm_eV": 2.73, "onset_above_band_gap_eV": 0.06, "onset_of_direct_absorption_at_10_per_μm_eV": 2.83, "direct_absorption_at_589_nm_per_μm": 0, "efficiency_of_an_ideal_solar_cell_0.5_μm_thick_by_direct_absorption_percent": 5.1}, "ground_state": {"method": "r²SCAN+rVV10", "program": "dft", "energy_above_hull_meV_per_atom": 87, "magnetic_order": "none"}, "notes_on_the_results": {"notes": ["Every transition is moved up by 1.18 eV, which makes the least direct gap 2.73 eV, as in HSE06. The band gap in HSE06 is 2.67 eV, and without phonons nothing is absorbed between the two.", "The transition across r²SCAN+rVV10's least direct gap, at L, is weak: its Kane energy 2|p|²/m is 0.02 eV, as a mean over polarisations (0.03 across c and 0.00 along c). No transition at that point up to 3.0 eV higher has a mean Kane energy of 1 eV. But absorption is strong just above that gap, so the transition across the least direct gap doesn't describe the edge.", "The polarisations' onsets lie close together: their spread, from where one reaches 1 per μm to where all do, is 0.06 eV.", "Up to 10 eV, the mean ε₂, smoothed by 0.1 eV, has 6 peaks, of which the lowest in energy and the most prominent are 1.4 at 2.9 eV, 5.6 at 4.9 eV, 2.7 at 5.5 eV and 10 at 6.6 eV.", "The mean index rises by 0.1147 from 656 to 486 nm, for an Abbe number of 8.3, which doesn't count, since the crystal absorbs at or near those wavelengths.", "Sunlight (AM1.5G) offers 4.3 mA/cm² above the band gap of 2.67 eV, of which a film 500 nm thick on a mirror, with no reflection at its front, absorbs 2.3 by direct transitions. With only the radiative loss of a perfect absorber with that gap, a film's efficiency would be 5.1%."]}, "run_times": {"this_property": ["HSE06 single point with band energies (9 atoms, 4×4×4 k-mesh, bands at 4 k-points): 57 s on 16 vCPUs (Intel Xeon).", "r²SCAN+rVV10 single point with independent-particle optics (9 atoms, 81 k-points, 97 bands, k·p interpolation between the k-points): 58 s on 4 vCPUs (Intel Xeon).", "r²SCAN+rVV10 single point with independent-particle optics (9 atoms, 81 k-points, 1 k-point for the optics, 23 empty bands): 41 s on 4 vCPUs (Intel Xeon).", "Together these used 22 vCPU-minutes."]}}